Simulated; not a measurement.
{"formula": "Ba3V2O8", "space_group": "R-3m", "property": "the electronic and static permittivities, Born charges and optical vibrations at Γ", "method": {"name": "the dielectric response, starting from the crystal as relaxed in r²SCAN", "program": "our DFT code", "run_in": "r²SCAN", "as_run": ["Our DFT code calculated the response to a field and the vibrations at Γ by perturbation theory in r²SCAN, for the relaxed crystal."], "by_quantity": ["birefringence: r²SCAN, of the electrons alone, at long wavelengths; in size", "refractive index: r²SCAN, of the electrons alone, at long wavelengths"], "in_general": "Perturbation theory gives the electronic permittivity and, except in most magnets, the Born charges. Where it can't take the ground state's functional, another stands in. Harmonic vibrations give the ions' part. Against measurements, r²SCAN's electronic permittivity was typically 5% off (HSE06's 2%), at worst 31% high or 66% low, and the top frequency 3%. Across 120 crystals, r²SCAN's static permittivity was typically 4% off below 20, and 21% above. Our DFT code gives the electrons' response and force constants. A repeat uses VASP. Our own scripts take slopes where runs give only forces or Berry phases, impose symmetry and sum rules, find the modes, and apply Gonze and Lee's formulas."}, "notes": ["Our DFT code calculated the response to a field and the vibrations at Γ by perturbation theory in r²SCAN, for the relaxed crystal."], "structure": {"cell": {"a": 5.79, "c": 21.344}, "sites": [["Ba", "3a", 0, 0, 0], ["Ba", "6c", 0, 0, 0.2051], ["V", "6c", 0, 0, 0.4072], ["O", "6c", 0, 0, 0.3276], ["O", "18h", 0.161, 0.839, 0.5657]], "relaxed_in": "r²SCAN", "starting_structure": "a measured one from the Crystallography Open Database"}, "values": {"electronic_permittivity": 3.68, "static_permittivity": 19.4, "refractive_index": 1.918, "birefringence": 0.011, "lowest_optical_vibration_at_Γ_in_cm⁻¹": 41, "highest_vibration_at_Γ_without_the_longitudinal_shift_in_cm⁻¹": 872, "highest_vibration_at_Γ_with_the_longitudinal_shift_in_cm⁻¹": 935}, "notes_on_the_results": {"notes": ["Electronic permittivity ε∞, with the ions held: 3.67 in the plane of a and b and 3.71 along c, with a mean of 3.68. Well below the gap and above the vibrations, the mean gives a refractive index of 1.918, and the birefringence is 0.011, with the higher index for a field along c.", "Born charges in e, as means over directions: Ba1 +2.74, Ba2 +3.03 (principal values +2.81, +2.81 and +3.47), V +3.38, O1 −1.82 (principal values −3.50, −0.98 and −0.98), O2 −1.99 (principal values −3.32, −1.33 and −1.31).", "Static permittivity, with the ions free and the cell held: 23.9 in the plane of a and b and 10.3 along c, with a mean of 19.4. Of the 15.7 that the ions add to the mean, 6.48 comes from the vibration at 41 cm⁻¹ (kinetic energy 67% Ba and 31% O), 5.32 from that at 103 cm⁻¹ (52% Ba, 36% O and 12% V) and 1.78 from that at 162 cm⁻¹ (36% Ba, 34% O and 30% V). The polar vibrations' mean frequency, weighted by what each adds and taken over inverse squares, is 59 cm⁻¹.", "Optical vibrations at Γ, without the longitudinal shift, run from 41 to 872 cm⁻¹, and number 36. The lowest one's kinetic energy is 67% Ba and 31% O, and the highest one's 94% O. With the field that a long polar wave brings, the highest frequency in any direction is 935 cm⁻¹, and that vibration's kinetic energy is 72% O and 27% V."]}, "run_times": {"this_calculation": ["Our DFT code, r²SCAN DFPT Γ-point phonons, permittivity and Born charges with their ground state (13 atoms, 4×4×4 k-mesh, further k-points of its own for the field's response): 41 s on 4 vCPUs (AMD EPYC 9R45)."]}}